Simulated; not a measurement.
{"formula": "K2Ba2NpO6", "space_group": "C2/m", "property": "band gap", "method": {"name": "HSE06, without phonons or spin–orbit coupling", "program": "dft", "known_error": "We have no test on such magnets, and in our tests on four magnetic dioxides of actinides HSE06 missed the measured gap by 0.3 eV on average."}, "notes": ["Spin–orbit coupling, which is left out, splits a partly filled f shell, and may change this gap markedly.", "Coordinates of k are in the reciprocal axes of the conventional cell.", "The remaining notes are on the crystal's structure and ground state.", "A partly filled 5f shell has several states in r²SCAN, and a calculation can end in one that is up to 0.1 eV per atom above the lowest, with another gap and another ranking of the magnetic orders.", "The ground state's moments on neptunium are the spins alone, without the orbital moments that spin–orbit coupling brings. The real moments on neptunium, and their order, may be quite different, or they may vanish.", "r²SCAN puts the filled 5f levels of neptunium too high and the empty ones too low, so the real gap may be much wider than r²SCAN's, as it was by 1.5 to 2 eV in our tests of three dioxides.", "r²SCAN can choose the wrong magnetic order, or give one to a crystal that really has none."], "caution": "The crystal's structure or ground state is in some doubt; see the notes after the results.", "values": {"band_gap_eV": 4.15, "gap_type": "direct", "valence_top_at": "zone-boundary point k = (0, 1, 0)", "conduction_bottom_at": "zone-boundary point k = (0, 1, 0)", "least_direct_gap_eV": 4.15, "band_gap_with_spin_orbit_eV": null}, "structure": {"cell": {"a": 6.674, "b": 11.093, "c": 6.562, "beta": 106.12}, "sites": [["K", "4g", 0, 0.1551, 0], ["Ba", "4h", 0, 0.3385, 0.5], ["Np", "2c", 0, 0, 0.5], ["O", "4i", 0.1998, 0, 0.3098], ["O", "8j", 0.1802, 0.1392, 0.6761]], "relaxed_in": "r²SCAN", "starting_structure": "a calculated one from the Alexandria database"}, "ground_state": {"method": "r²SCAN", "program": "dft", "energy_above_hull_meV_per_atom": 46, "band_gap_eV": 2.19, "band_gap_with_spin_orbit_eV": 1.89, "magnetic_order": "ferromagnetic", "kind_of_order_is_decided_in_this_method": false}, "notes_on_the_results": {"notes": ["Both edges belong to the majority spin.", "HSE06 with spin–orbit coupling isn't set up here for magnets. The change that the coupling makes in r²SCAN would leave a gap of 3.85 eV, but what it does to this partly filled shell there needn't hold in HSE06.", "The remaining notes are on the crystal's structure and ground state.", "The magnetic order is undecided, since the lowest states are too close to rank with confidence."]}, "run_times": {"this_property": ["HSE06 single point with band energies, 2 runs (11 atoms, 30 k-points, bands at 4 k-points, spin-polarised): 2.1 to 2.7 min each on 16 vCPUs (Intel Xeon).", "PBEsol+U single point, 2 runs (11 atoms, 18 k-points, spin-polarised): 7 to 13 s each on 4 vCPUs (Intel Xeon).", "PBEsol+U search for the lowest filling of the orbitals (11 atoms, 18 k-points, spin-polarised, light settings): 76 s on 4 vCPUs (Intel Xeon).", "Together these used 83 vCPU-minutes."]}}